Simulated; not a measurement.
{"formula": "SnB4O7", "space_group": "Pmn2_1", "property": "point defect", "of": {"defect": "Sb on Sn's site"}, "method": {"name": "HSE06 supercell at one k-point, with the atoms held where r²SCAN left them after a search in PBEsol, and corrected for its size", "program": "VASP 6.6.1, with our DFT code for the band gap and the permittivities, and pydefect 0.10.1 for the correction"}, "notes": ["Charges from +1 to −1 were calculated, in a supercell of 120 atoms whose images lie 9.6 Å apart. There, at one mean-value k-point, away from Γ, VASP relaxed eleven defect structures with PBEsol, and then, with r²SCAN, the best at each charge that the defect held. A relaxation stops, often at its first step in the second functional, once it is predicted to gain under 4 meV more in the first or 8 meV in the second, and that gain is counted. One that runs out of steps may have up to 50 meV left. The size correction (after Kumagai and Oba) uses a static permittivity of 13 to 27 by axis.", "No charge more positive than +1 was calculated, so this Sb was never pentavalent, and a level may be missing low in the gap. Only the nearest neighbours are listed, so longer bonds may be left out.", "The remaining notes are on the crystal's structure and ground state.", "The measured crystal that matches it was made under high pressure, and may be only metastable at normal pressure.", "The gap in r²SCAN is typically 20 to 30% too narrow, by our tests."], "caution": "Some of these results are doubtful; see the notes after them.", "structure": {"cell": {"a": 10.872, "b": 4.451, "c": 4.237}, "sites": [["Sn", "2a", 0, 0.1705, 0], ["B", "4b", 0.1227, 0.6721, 0.445], ["B", "4b", 0.2489, 0.8238, 0.9143], ["O", "2a", 0, 0.768, 0.3361], ["O", "4b", 0.1382, 0.7273, 0.7744], ["O", "4b", 0.143, 0.3591, 0.3645], ["O", "4b", 0.2189, 0.8713, 0.2684]], "relaxed_in": "r²SCAN", "starting_structure": "a measured one from the Crystallography Open Database"}, "values": {"host_band_gap_eV": 4.79, "stable_charges": [1, 0, -1], "further_charges_may_be_stable": true, "transition_levels": [{"charges": "+1/0", "above_valence_band_eV": 3.18, "below_conduction_band_eV": 1.61}, {"charges": "0/-1", "above_valence_band_eV": 3.87, "below_conduction_band_eV": 0.92}]}, "ground_state": {"method": "r²SCAN", "program": "our DFT code", "energy_above_hull_meV_per_atom": 0, "magnetic_order": "none"}, "notes_on_the_results": {"notes": ["VASP then ran HSE06 on three of the defect's structures and on the perfect cell, with the atoms held. Those are the states that were stable in r²SCAN or might become so, and the hybrid hasn't tested any other charge. The valence-band top is the perfect cell's highest level, moved by r²SCAN's step from its k-point to the true top, and the gap of 4.8 eV is HSE06's by our DFT code. These values leave out spin–orbit coupling, which narrows the ground state's gap by 0.05 eV.", "As the Fermi level rises through the gap, the defect's charge goes from +1 to 0, then −1. (+1/0) lies 3.18 eV above the valence-band top and 1.61 eV below the conduction-band bottom. (0/−1) lies 3.87 eV above the valence-band top and 0.92 eV below the conduction-band bottom.", "Counting from the valence-band top, the study from r²SCAN's energies, in the same gap, has (+1/0) at 3.24 eV; (0/−1) at 4.11 eV.", "At a charge of +1, it has 5 O at 2.08 to 2.51 Å, where Sn had 5 O at 2.29 to 2.66 Å. At a charge of 0, with one unpaired electron and 72% of the atoms' spin on one Sb, it has 5 O at 2.16 to 2.57 Å, where Sn had 5 O at 2.29 to 2.66 Å. At a charge of −1, it has 4 O at 2.19 to 2.45 Å, where Sn had 5 O at 2.29 to 2.66 Å (of which 2 O are now 3.09 Å away), and lies 0.7 Å off the site.", "HSE06 often makes so wide a gap too narrow, by a few tenths of an eV or, in the widest, by over 2 eV, so levels may lie further from one edge or both than is given, and one just inside the true gap may be missed."], "on_the_method": {"known_error": "Twenty donors' levels were 0.13 eV from measured ones on average, but the eight deeper than 0.1 eV were 0.3 off and the worst 1.2."}}, "run_times": {"this_property": ["Our DFT code, r²SCAN single point (24 atoms, 60 k-points): 15 s on 4 vCPUs (AMD EPYC).", "Our DFT code, HSE06 single point with band energies (24 atoms, 36 k-points, bands at 1 k-point): 51 s on 16 vCPUs (AMD EPYC).", "Our DFT code, r²SCAN single point with band energies (24 atoms, 147 k-points, bands at 4 k-points): 25 s on 4 vCPUs (AMD EPYC).", "Our DFT code, r²SCAN DFPT Γ-point phonons, permittivity and Born charges with their ground state (24 atoms, 60 k-points, further k-points of its own for the field's response): 56 s on 16 vCPUs (AMD EPYC).", "pydefect, finite-size charge corrections, 12 runs: 2 to 4 s each on 4 vCPUs (AMD EPYC), summing to 29 s.", "Its runs, timed or not, include those on the perfect crystal, and the semilocal search for the defect's structures."]}}